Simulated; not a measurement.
{"formula": "Y3Sc", "space_group": "Pmm2", "property": "optical response and colour of a metal", "method": {"name": "r²SCAN", "program": "dft", "known_error": "In our tests on 21 metals, its reflectance near 633 nm missed the measured one by 4 percentage points in the median, but by 19 to 28 in copper, TiN and AuAl₂, and in an earlier test by 38 in VN."}, "notes": ["The spectrum is that of independent particles, without local fields or spin–orbit coupling. The free electrons' damping isn't calculated, but taken as 0.1 eV. The transitions between bands are smeared by 0.1 eV, and their lifetimes, which would smooth peaks and dips, are left out.", "A reflectance is a flat surface's at normal incidence, and the colour is that of its mirror reflection in daylight. They and ε are means over polarisations. The film is free-standing and has that mean ε, and the sunlight is AM1.5G. The sphere is far smaller than the wavelength, and a value for a range is a mean over photon energy. The dip is the lowest clear local minimum from 390 to 750 nm, and its place is only rough.", "These are the figures of the magnetic order that is given, and can change much with that order. The plasma energy and colour can be far off if the moments are false.", "The lowest plasmon is taken as the first energy at which ε₁ rises through zero with an ε₂ under 2, or under 5 if that zero is sharp. The strongest peak of energy loss can lie far higher. Over 8 eV ε₁ often grazes zero, so the plasmon can be many eV wide, and another zero could have counted. Its energy hasn't been tested against measurement.", "The remaining notes are on the crystal's structure and ground state.", "r²SCAN can give a metal moments that are too large, or that the real one lacks, and can choose the wrong order."], "caution": "The crystal's structure or ground state is in some doubt; see the notes after the results.", "structure": {"cell": {"a": 3.564, "b": 5.735, "c": 6.161}, "sites": [["Y", "1a", 0, 0, 0], ["Y", "1b", 0, 0.5, 0.3399], ["Y", "1c", 0.5, 0, 0.5104], ["Sc", "1d", 0.5, 0.5, 0.8369]], "relaxed_in": "r²SCAN", "starting_structure": "a calculated one from the Alexandria database"}, "values": {"unscreened_plasma_energy_of_free_electrons_eV": 2.71, "least_unscreened_plasma_energy_over_polarisations_eV": 2.2, "polarisation_of_plasmon_and_onset": "along b", "lowest_plasmon_eV": 11.92, "interband_onset_eV": null, "reflectance_percent": {"450 nm": 58, "550 nm": 53, "633 nm": 54, "650 nm": 53}, "permittivity_at_633_nm": {"ε1": -0.19, "ε2": 20}, "dip_in_reflectance": {"wavelength_nm": 720, "reflectance_percent": 51}, "interband_ε2": {"0.5 eV": 25, "0.75 eV": 29, "1 eV": 28, "1.25 eV": 24, "1.5 eV": 21, "2 eV": 19, "3 eV": 9.6, "5 eV": 4.0}, "plasmonic_quality_−ε1/ε2_at_633_nm": 0.01, "colour_CIELAB": {"L*": 78, "a*": 2, "b*": -3, "C*": 4}, "sunlight_absorbed_by_an_opaque_piece_percent": 45, "daylight_through_a_10_nm_film_percent": 26, "width_of_hyperbolic_range_eV": 0.0, "absorption_of_a_small_sphere_in_water_um2_per_um3": {"400 to 700 nm": 18, "700 to 1350 nm": 5.9}, "mean_interband_ε2_from_800_to_2500_nm": 26}, "ground_state": {"method": "r²SCAN", "program": "dft", "energy_above_hull_meV_per_atom": 35, "magnetic_order": "ferromagnetic"}, "notes_on_the_results": {"notes": ["The free electrons' plasma energy is 2.71 eV (2.5 along a, 3.3 along b and 2.2 along c). The plasmon is given for light polarised along b, where the crystal conducts best. That polarisation's ε₁ first rises through zero at 0.61 eV, but with an ε₂ of 24 that is too damped to count as a plasmon. The lowest zero that is sharp, or has little loss, is the plasmon at 11.92 eV.", "For light polarised along b, the ε₂ of the transitions between bands is already over 1 at 0.3 eV, the lowest energy that is looked at, so no onset is given. A clear window, in which it stays under 1 just above the plasmon, is looked for only where the plasmon lies under 5 eV.", "At 633 nm, by axis, ε is −0.11 + 22i along a, −1.4 + 17i along b and 0.94 + 22i along c. Depending on the polarisation, it reflects 55% along a, 53% along b and 54% along c, a contrast of 3 points by the unrounded values.", "The absorption of a small sphere of it in water has no strong, clear peak between 0.5 and 5 eV, but rises to 102 μm² per μm³ by 5 eV. The sphere's plasmon needs ε₁ near −3.5 and a small ε₂.", "From 1.35 eV to 1.99 eV, ε₁ is negative for one polarisation and positive for another, and that is the widest of several such stretches. But to count as hyperbolic it has to be larger in size than ε₂ in both, and no such range is 0.05 eV wide. Within that stretch it comes nearest at 1.52 eV, where ε is 3.2 + 21i along a, −3.2 + 22i along b and 3.2 + 20i along c.", "The remaining notes are on the crystal's structure and ground state.", "Another structure of this formula, one built by analogy with a form of Ho₃Sc, in space group P6_3/mmc, lies 12 meV per atom below the crystal."]}, "run_times": {"this_property": ["r²SCAN single point with independent-particle optics (4 atoms, 1,664 k-points, 832-point k-mesh for the optics, 81 bands, k·p interpolation between the k-points, spin-polarised): 43 s on 16 vCPUs (AMD EPYC)."]}}